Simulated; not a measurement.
{"formula": "Na3Co(NO2)6", "space_group": "R-3", "property": "refractive index and optical absorption", "method": {"name": "r²SCAN+U by independent particles, moved to HSE06's gap, without excitons, local fields, phonons or spin–orbit coupling", "program": "dft"}, "notes": ["The onsets share the error of HSE06's gap. In our tests on eight compounds of Cr, Fe, Co or Ni without moments, HSE06's gap was always wider than the measured one, by 0.5 to 2.3 eV, about as much as it lay above plain r²SCAN's.", "Coordinates of k are in the reciprocal axes of the conventional cell.", "The remaining notes are on the crystal's structure and ground state.", "In a compound of low-spin Fe, Co or Ni without moments, the gap in r²SCAN+U can be too wide as well as too narrow."], "caution": "Some of these results are doubtful; see the notes after them.", "values": {"refractive_index_at_long_wavelengths": 1.81, "electronic_permittivity": 3.28, "refractive_index_at_589_nm": 1.88, "refractive_index_at_589_nm_by_polarisation": {"across c": 1.78, "along c": 2.06}, "birefringence_at_long_wavelengths": 0.261, "birefringence_at_589_nm": 0.281, "abbe_number": 16, "onset_of_direct_absorption_at_1_per_μm_eV": 4.23, "onset_above_band_gap_eV": 0.02, "onset_of_direct_absorption_at_10_per_μm_eV": 4.25, "direct_absorption_at_589_nm_per_μm": 0, "efficiency_of_an_ideal_solar_cell_0.5_μm_thick_by_direct_absorption_percent": 0.0}, "measured": ["Measured on Na3Co(NO2)6 (phase not stated): refractive index 1.787."], "structure": {"cell": {"a": 7.812, "c": 14.705}, "sites": [["Na", "3a", 0, 0, 0], ["Na", "6c", 0, 0, 0.2345], ["Co", "3b", 0, 0, 0.5], ["N", "18f", 0.0888, 0.539, 0.2399], ["O", "18f", 0.0717, 0.5348, 0.8002], ["O", "18f", 0.0893, 0.5285, 0.3231]], "relaxed_in": "r²SCAN+U (U = 2.3 eV on Co)", "starting_structure": "a measured one from the Crystallography Open Database"}, "ground_state": {"method": "r²SCAN+U", "program": "dft", "energy_above_hull_meV_per_atom": 123, "magnetic_order": "none"}, "notes_on_the_results": {"notes": ["The shift to HSE06's gap, of 1.26 eV, is probably set by d or f levels. It would then be false for the other transitions, and this spectrum far from the real one.", "Every transition is moved up by 1.26 eV, which makes the least direct gap 4.23 eV, as in HSE06. That is also its band gap, to within 0.02 eV.", "The transition across r²SCAN+U's least direct gap, at the zone-boundary point k = (0, 0, 1.5), is weak: its Kane energy 2|p|²/m is 0.94 eV, as a mean over polarisations (0.61 across c and 1.6 along c). Several states lie at each end, and the Kane energy is summed over those at one end. The first transition at that point whose mean Kane energy is 1 eV or more lies 1.66 eV higher. But absorption is strong just above that gap, so the transition across the least direct gap doesn't describe the edge.", "Up to 11 eV, the mean ε₂, smoothed by 0.1 eV, has peaks of 4.4 at 4.5 eV, 6.1 at 4.9 eV and 6.1 at 6.5 eV.", "If this gap lies between the filled and the empty d levels of Co, HSE06 may overstate it, since in pyrite it sets such levels over 1 eV farther apart than GW does (Zhang and Jiang, 2021, Front. Chem. 9, 747972). The onsets would then be too high, and the index too low."], "on_the_method": {"known_error": "In our test on pyrite, in which so large a shift was set by d levels, this method put the edge of absorption over 1 eV too high."}}, "run_times": {"this_property": ["HSE06 single point with band energies (22 atoms, 50 k-points, bands at 3 k-points): 28 s on 16 vCPUs (AMD EPYC).", "r²SCAN+U single point with independent-particle optics (22 atoms, 162 k-points, 138 bands, k·p interpolation between the k-points): 20 s on 16 vCPUs (AMD EPYC).", "r²SCAN+U single point with independent-particle optics (22 atoms, 162 k-points, 1 k-point for the optics, 38 empty bands): 12 s on 16 vCPUs (AMD EPYC).", "Together these used 16 vCPU-minutes."]}}